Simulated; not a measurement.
{"formula": "Ta2IrSe6", "space_group": "C2/m", "property": "Mössbauer parameters", "of": {"nucleus": "193Ir"}, "method": {"name": "r²SCAN+rVV10", "program": "dft", "known_error": "These runs use's own PAW data, which differ from the ground state's."}, "notes": ["Spin–orbit coupling is left out, which can move the gradients at and beside Ir and Ta. In our tests it moved some heavy elements' by next to nothing, and Bi's in Bi₂Se₃ by over half."], "structure": {"cell": {"a": 15.902, "b": 3.538, "c": 7.618, "beta": 110.3}, "sites": [["Ir", "2a", 0, 0, 0], ["Ta", "4i", 0.3501, 0, 0.6974], ["Se", "4i", 0.1674, 0, 0.5639], ["Se", "4i", 0.1697, 0, 0.0761], ["Se", "4i", 0.4858, 0, 0.2267]], "relaxed_in": "r²SCAN+rVV10", "starting_structure": "a calculated one from the Alexandria database"}, "values": {"sites": {"Ir": {"isomer_shift_mm_per_s": -1.13, "quadrupole_splitting_mm_per_s": 1.33, "Vzz_1e21_V_per_m2": 8.36, "asymmetry": 0.45, "Vzz_axis": "at 75° to its shortest bond (to Se)"}}}, "ground_state": {"method": "r²SCAN+rVV10", "program": "dft", "energy_above_hull_meV_per_atom": 76, "magnetic_order": "none"}, "notes_on_the_results": {"notes": ["The parameters are for atoms at rest. Velocities are for the γ ray of 73 keV. The splitting has the sign of eQVzz, for the ground level's tabulated quadrupole moment Q of +751 mb (Stone, IAEA, INDC(NDS)-0833, 2021).", "By Löwdin's projections in the DFT code, Ir's d orbitals hold 7.90 electrons, and dxy + dx²−y² − (dxz + dyz)/2 − dz² is +0.01, with z along the axis of Vzz. These counts move charge from anions to cations, so they compare only between sites with like neighbours, and to about 0.03 electron. A positive imbalance makes Vzz more positive, but uneven p orbitals, which aren't counted, often outweigh it.", "The isomer shift is against Ir metal, from the density at the nucleus by a straight line that is fitted to the measured shifts of 7 sites. So few sites make the known error itself unsure, and five of them are complex ions, which we calculated in salts of our own choice."]}, "run_times": {"this_property": ["r²SCAN+rVV10 single point with electric field gradients (9 atoms, 2,112 k-points): 75 s on 16 vCPUs (Intel Xeon).", "r²SCAN+rVV10 single point with electric field gradients on a coarser k-mesh as a check (9 atoms, 972 k-points): 2.5 min on 4 vCPUs (Intel Xeon).", "r²SCAN+rVV10 single point (9 atoms, 525 k-points): 20 s on 16 vCPUs (AMD EPYC).", "Together these used 35 vCPU-minutes."]}}